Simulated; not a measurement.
{"material": "amorphous Hf₈₈Zr₁₂ oxide", "nominal_atomic_percent": {"Hf": 29.33, "O": 66.67, "Zr": 4.0}, "how_its_cells_were_made": "The learned potential PET-MAD-S 1.6 cooled 6 melts of about 99 atoms (starting temperature 4300 to 4500 K) at 95 to 290 K/ps, with its pressure corrected to DFT's, to 45% of their starting temperature, and then to 300 K in a few ps. VASP, in r²SCAN+rVV10 without spin, then relaxed each glass's atoms and volume at 0 K. Springs kept the hot anions from pairing. So fast a quench leaves more disorder than a real glass has, and the composition may really crystallise or unmix.", "cell": "Number 5 of 6. One cell's values scatter about the glass's.", "atoms_in_the_cell": {"Hf": 29, "O": 66, "Zr": 4}, "structure": {"method": "A learned potential's quench, last relaxed in r²SCAN+rVV10 by our DFT code.", "cubic_cell_side_angstrom": 10.738, "positions_angstrom": {"Hf": [[2.15, 5.8, 0.41], [3.82, 2.66, 0.91], [9.29, 3.55, 0.23], [5.06, 6.95, 9.92], [7.44, 8.3, 2.36], [1.33, 3.6, 3.17], [2.03, 0.1, 10.15], [4.68, 7.72, 4.82], [1.86, 6.36, 4.32], [0.79, 3.33, 8.43], [6.88, 5.6, 5.2], [10.27, 6.24, 9.23], [7.82, 9.24, 5.83], [9.51, 4.0, 6.0], [10.14, 9.17, 8.15], [6.28, 5.34, 1.87], [4.52, 3.83, 4.04], [4.03, 5.16, 7.41], [3.73, 2.04, 8.06], [4.22, 8.78, 1.89], [9.47, 5.64, 2.91], [10.64, 8.84, 4.56], [7.06, 0.78, 1.02], [2.1, 0.35, 2.73], [10.11, 8.75, 0.71], [6.88, 4.51, 8.81], [5.21, 10.3, 9.37], [7.16, 1.98, 4.79], [4.48, 0.23, 5.4]], "O": [[3.25, 6.64, 8.76], [0.01, 10.07, 2.37], [3.08, 4.12, 10.54], [3.88, 10.54, 3.43], [5.69, 6.05, 8.17], [8.54, 10.33, 7.61], [9.27, 8.02, 9.58], [0.58, 7.08, 0.15], [5.16, 5.95, 3.9], [0.28, 4.73, 4.44], [0.1, 2.5, 6.64], [3.36, 6.61, 6.08], [9.95, 2.29, 9.28], [0.49, 4.59, 10.09], [3.97, 1.24, 9.98], [9.07, 7.25, 1.59], [5.18, 4.56, 5.93], [0.14, 7.17, 3.41], [0.18, 10.04, 9.98], [8.11, 4.55, 1.57], [8.66, 5.16, 9.69], [7.96, 2.33, 6.71], [7.79, 4.83, 6.94], [5.12, 2.07, 4.83], [9.78, 0.03, 5.03], [5.1, 3.48, 8.36], [1.29, 7.78, 5.63], [2.92, 1.31, 6.16], [3.17, 9.55, 9.03], [5.87, 8.51, 9.12], [1.53, 10.14, 4.5], [0.73, 1.71, 3.69], [6.55, 0.03, 5.48], [5.69, 8.77, 3.41], [8.3, 9.69, 1.16], [3.94, 9.13, 6.12], [1.94, 5.42, 2.3], [1.02, 10.02, 7.22], [7.47, 6.41, 3.22], [5.02, 0.57, 7.58], [3.53, 7.25, 0.59], [7.04, 0.4, 9.72], [9.56, 8.35, 6.33], [5.42, 10.05, 0.79], [2.7, 4.47, 4.57], [1.95, 1.52, 0.93], [6.03, 5.26, 10.56], [3.17, 7.72, 3.44], [0.7, 7.56, 8.18], [6.58, 7.61, 5.77], [4.61, 4.29, 2.04], [5.93, 7.36, 1.23], [10.52, 4.92, 7.56], [8.97, 1.71, 1.16], [6.69, 3.87, 3.95], [2.58, 3.78, 7.59], [8.52, 8.84, 4.0], [1.8, 1.56, 8.72], [7.51, 0.82, 3.13], [2.54, 9.76, 1.2], [8.87, 5.52, 4.85], [10.5, 4.0, 1.91], [9.07, 2.65, 4.34], [3.11, 2.45, 2.91], [7.54, 2.87, 9.81], [5.69, 2.1, 1.22]], "Zr": [[2.47, 8.18, 7.4], [0.94, 0.79, 5.9], [8.28, 1.46, 8.48], [9.56, 1.01, 3.07]]}}, "density": {"method": "The volume that VASP's r²SCAN+rVV10 gave after the learned potential's quench.", "known_error": "It was 4% from the measured density (root mean square) in 45 oxide glasses and dense films.", "g_per_cm3": 8.85}, "thermal_conductivity": {"method": "Calculated by the harmonic theory of Allen and Feldman, in r²SCAN+rVV10 without spin, by our plane-wave PAW DFT code. That relaxed the cell's atoms again at its volume, to 0.003 eV/Å, and found its force constants by perturbation theory, at 500 eV and Γ. They were interpolated to 4×4×4 wavevectors, with the long-ranged forces of the Born charges. A mode's diffusivity sums its couplings to the others by the heat flux, and we gave that sum's delta function a Gaussian's standard deviation of 1.1 meV, which is four spacings of the lower half of the modes. The modes have Bose–Einstein statistics, and the structure is frozen at every temperature. Anharmonicity, the long free paths of sound waves, any electrons' heat and a film's interfaces are left out.", "known_error": "It usually reads low, and it failed its check on films. For about 55 bulk oxide glasses at room temperature, it gave a median 0.8 of the measured value, and 0.65 to 1.1 for eight in ten. About a quarter of those were measured as diffusivities, which we multiplied by our own heat capacities. For 19 oxide and nitride films the median was 0.8 too, but that range was 0.5 to 1.6, and it predicted the changes between one laboratory's films no better than assuming none. In–Zn and In–Ga–Zn oxides read 0.45 to 0.75, and no oxide of Hf or Zr could be checked. Other temperatures are nearly unchecked, and the cold values can be much lower still, as Si₃N₄'s was at 100 K.", "at_300_k_w_per_m_k": 0.835, "along_x_y_and_z_at_300_k_w_per_m_k": [0.854, 0.844, 0.806], "by_temperature_w_per_m_k": {"100 K": 0.404, "150 K": 0.563, "200 K": 0.684, "250 K": 0.772, "300 K": 0.835, "400 K": 0.913, "500 K": 0.956, "600 K": 0.982}}, "dielectric_response": {"method": "Perturbation theory in r²SCAN+rVV10 by our DFT code, on a shifted 2×2×2 mesh, with the ions' part from the harmonic modes at Γ. One soft mode can dominate that part in a cell.", "known_error": "These weren't themselves checked against measurements. In 356 oxide cells both constants were a median 2% above those of a method in VASP, whose static constant erred by about 25% against measured oxides. That one was 1.6 to 1.8 times too high for five of nine films with much La or Zr, and only 0.4 to 0.6 of the four highest measured constants, those of Nb₂O₅, SrTa₂O₆, LaLuO₃ and a bismuth borate.", "electronic_dielectric_constant": 4.38, "static_dielectric_constant": 19.1, "mean_born_charges_e": {"Hf": 5.02, "O": -2.52, "Zr": 5.25}}, "notes_on_the_results": {"remarks": ["2 of the 6 melts showed Bragg peaks at first, and ended amorphous only when cooled again, faster."]}, "run_times": ["r²SCAN+rVV10 relaxation, perturbation theory with a field and Allen–Feldman sums in our DFT code (99 atoms): 901 s on 16 vCPUs (AMD EPYC)."]}